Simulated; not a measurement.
{"formula": "LiAgPd2F6", "space_group": "R3", "property": "magnetic ground state among collinear orders", "method": {"name": "r²SCAN", "program": "dft", "known_error": "On insulators without a U in our tests, it told rightly whether a magnet has a net moment or is an antiferromagnet in 124 of 135, missed measured ordered moments by 0.4 μB on average, and gave an order to 9 of 22 that really have none. Its competing phases and elements may have used any of our builds. Put on one zero, their energies agreed within 0.13 meV per atom in nine of ten, but about one magnetic run in fifty ended in another state."}, "notes": ["The moments are spins alone, and a site's is that within a sphere whose radius is about 0.4 of its atom's shortest bond.", "A label such as Pd1 counts that element's sites, in the structure's order."], "caution": "Some of these results are doubtful; see the notes after them.", "structure": {"cell": {"a": 5.574, "c": 14.726}, "sites": [["Li", "3a", 0, 0, 0], ["Ag", "3a", 0, 0, 0.4807], ["Pd", "3a", 0, 0, 0.2035], ["Pd", "3a", 0, 0, 0.6931], ["F", "9b", 0.0023, 0.3387, 0.9491], ["F", "9b", 0.0758, 0.7177, 0.7706]], "relaxed_in": "r²SCAN", "starting_structure": "a calculated one from the Alexandria database"}, "values": {"magnetic_order": "ferrimagnetic", "kind_of_order_is_decided_in_this_method": true, "net_moment_μB_per_formula_unit": 0.0, "site_moments_μB": {"Pd1": 1.32, "Pd2": -1.31}, "list_of_orders": [{"order": "the ground state's order (spins opposed in all of the Pd1–Pd2 pairs at 3.95 Å and all at 4.15 Å)", "energy_meV_per_magnetic_atom": -118}, {"order": "spins opposed in none of the Pd1–Pd2 pairs at 3.95 Å and all at 4.15 Å", "energy_meV_per_magnetic_atom": -97}, {"order": "spins opposed in 2/3 of the Pd1–Pd2 pairs at 3.95 Å and 2/3 at 4.15 Å", "energy_meV_per_magnetic_atom": -80}, {"order": "spins opposed in 1/3 of the Pd1–Pd2 pairs at 3.95 Å and 2/3 at 4.15 Å", "energy_meV_per_magnetic_atom": -74}, {"order": "parallel spins", "energy_meV_per_magnetic_atom": 0}]}, "ground_state": {"method": "r²SCAN", "program": "dft", "energy_above_hull_meV_per_atom": 41}, "notes_on_the_results": {"notes": ["By their coarse meshes of k-points, the list's energies can be several meV off.", "Its opposed Pd moments are equal, as in an antiferromagnet, and it counts as ferrimagnetic only because no symmetry relates their sites. Spins are opposed in all of the Pd1–Pd2 pairs at 3.96 Å and in all at 4.14 Å. The pairs that F bridges at over 140° are Pd–F–Pd at 4.14 Å (147°), all opposed.", "This is the lowest state found from nine collinear starts. The list's distances and energies, per Pd, are from rougher runs with fewer k-points, on the structure relaxed from parallel spins. With the two compared states relaxed and with the full k-points, this state lies 137 meV per Pd below parallel spins. The list leaves out further states, from −50 up.", "Without a U, the gap in r²SCAN of a compound with moments on an open d shell can be several times too narrow."]}}